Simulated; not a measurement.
{"formula": "Ce4Si3S12", "space_group": "R3c", "property": "band gap", "method": {"name": "HSE06, without phonons or spin–orbit coupling", "program": "dft", "known_error": "We have no test on such magnets, and in our tests on 44 magnetic insulators of 3d metals HSE06 missed the measured gap by 0.7 eV on average."}, "notes": ["Coordinates of k are in the reciprocal axes of the conventional cell.", "The remaining notes are on the crystal's structure and ground state.", "A real form can lie above another if it is made at high pressure or temperature. DFT can also misrank two forms, as r²SCAN puts rutile above anatase, and hcp Co above bcc.", "r²SCAN leaves the 4f electron of trivalent Ce at the Fermi level, which can make an insulator a metal. A partly filled 4f shell has several states in r²SCAN, and a calculation can end in one that is up to 0.1 eV per atom above the lowest.", "r²SCAN can choose the wrong magnetic order, or give one to a crystal that really has none."], "caution": "The crystal's structure or ground state is in some doubt; see the notes after the results.", "structure": {"cell": {"a": 19.297, "c": 8.015}, "sites": [["Ce", "6a", 0, 0, 0], ["Ce", "18b", 0.0035, 0.2319, 0.2083], ["Si", "18b", 0.1476, 0.4671, 0.3233], ["S", "18b", 0.0014, 0.268, 0.8479], ["S", "18b", 0.083, 0.2013, 0.5072], ["S", "18b", 0.1256, 0.06, 0.75], ["S", "18b", 0.1534, 0.3811, 0.1696]], "relaxed_in": "r²SCAN", "starting_structure": "a measured one from the Crystallography Open Database"}, "values": {"band_gap_eV": 3.0, "gap_type": "direct", "valence_top_at": "Γ", "conduction_bottom_at": "Γ", "least_direct_gap_eV": 3.0}, "measured": ["Measured: band gap 2.38 eV (trigonal)."], "ground_state": {"method": "r²SCAN", "program": "dft", "energy_above_hull_meV_per_atom": 13, "band_gap_eV": 0.84, "magnetic_order": "ferromagnetic", "kind_of_order_is_decided_in_this_method": false}, "notes_on_the_results": {"notes": ["Both edges belong to the majority spin.", "The valence bands are as high at a point near k = (0.2, 0.2, 0), to within 0.01 eV.", "The remaining notes are on the crystal's structure and ground state.", "The crystal lies 13 meV per atom above another structure of this formula, one built by analogy with a form of Gd₄Si₃S₁₂, in space group P2_1/c.", "The magnetic order is undecided, since the lowest states are too close to rank with confidence."]}, "run_times": {"this_property": ["HSE06 single point with band energies (38 atoms, 3×3×3 k-mesh, bands at 5 k-points, spin-polarised): 49 min on 32 vCPUs (AMD EPYC)."]}}